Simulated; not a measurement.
{"material": "amorphous Tm₀.₉Ti₀.₁O₁.₅₅ on 4H-SiC", "family": "amorphous insulators on GaN and silicon carbide", "design": {"channel": "4H-SiC", "host": "Tm", "guest": "Ti", "share": 0.1, "nitrogen": 0}, "what": "one periodic stack of amorphous Tm₀.₉Ti₀.₁O₁.₅₅ and 4H-SiC(0001), with two interfaces", "formula": "Ti4Tm32C120H24O68Si120", "method": "Quenched from the melt with the learned potential PET-MAD, and partly relaxed in r²SCAN (our DFT code) with the channel's inner planes held. The barriers use this stack's line-up, HSE06 edges for the channel, and dielectric-dependent PBE0 edges for the vibrating glass. The channel is two mirrored halves, whose backs are capped with hydrogen and face each other across a gap.", "check_against_measurements": {"summary": "Barriers for holes were compared with 18 photoemission values from three groups, mostly of simple oxides on GaN. A change of insulator within one group's values was 0.63 eV off, against 1.03 eV for predicting no change, but among the metal oxides alone it was hardly better than predicting no change. Barriers for electrons failed the same check (1.6 eV off, no better than no change), and oxynitrides, the interface's own dipole and the other properties are unchecked.", "properties": {"barrier for holes": {"bar": "missed, with an error in a change of 0.63 eV, where 0.5 was allowed and predicting no change gives 1.03", "least_change_taken_as_resolved": "0.65 eV"}}, "failed": {"barrier for electrons": "an error in a change of 1.63 eV, against a bar of 0.50 and 1.60 for predicting no change"}}, "known_limit": "Against 12 measured cases on GaN and SiC, ten of this method's conduction edges were within about 0.8 eV, as often high as low. MgO's was about 3 eV too low, and that of an oxide of Al and Ti 1.5 eV too high. So a change in the barrier for electrons between insulators was no better than predicting none. Where our DFT code holds a lanthanide's 4f shell in the core, it uses pslibrary's PAW files with an added f projector. That projector was set by agreement with VASP, so a repeat in VASP isn't wholly independent.", "caveats": ["The learned potential treated Tm as Lu. DFT has Tm with its 4f shell in the core, so the edges leave out any 4f levels.", "By our own rule, a cell is partly crystallised if its cations' strongest Bragg peak is over half a perfect crystal's. Glassy ones have 0.15 to 0.4 of it, and some lie between.", "The hybrid's gaps of these glasses can miss those of real films by about 2 eV either way. Silica's is 9.9 eV against a measured 8.9 (Afanas'ev and Stesmans, 2000), and MgO's barriers on GaN are 2.3 eV for holes and 0.1 for electrons, against a measured 1.2 and 2.8 (Supardan and colleagues, 2019)."], "quench_ps": 14.1, "partly_crystallised": false, "strongest_bragg_peak_of_the_cations": 0.474, "barriers_ev": {"electrons": -0.008, "holes": 2.532}, "r2scan_gap_at_one_k_point_ev": 1.434, "largest_force_left_ev_angstrom": 0.092, "structure_from_learned_potential": {"lattice_angstrom": [[9.228, 5.328, 0.0], [-9.228, 5.328, 0.0], [0.0, 0.0, 44.28]], "sites_fractional": [["Si", 0.0003, 0.5007, 0.6186], ["Si", 0.1612, 0.8352, 0.6203], ["Si", 0.0021, 0.0026, 0.6203], ["Si", 0.1632, 0.3337, 0.6188], ["Si", 0.3287, 0.6676, 0.6196], ["Si", 0.341, 0.1739, 0.6197], ["Si", 0.4957, 0.5093, 0.6182], ["Si", 0.6761, 0.8372, 0.6188], ["Si", 0.4989, 0.9942, 0.621], ["Si", 0.6648, 0.336, 0.6186], ["Si", 0.8261, 0.6601, 0.6193], ["Si", 0.8321, 0.1703, 0.6185], ["C", 0.1646, 0.6697, 0.6049], ["C", 0.334, 0.0007, 0.6065], ["C", 0.1691, 0.1684, 0.6057], ["C", 0.3266, 0.5009, 0.6044], ["C", 0.502, 0.8314, 0.6058], ["C", 0.5016, 0.3412, 0.6045], ["C", 0.6668, 0.6686, 0.6037], ["C", 0.8378, 0.0061, 0.605], ["C", 0.6624, 0.1655, 0.6055], ["C", 0.8335, 0.499, 0.6047], ["C", 0.9944, 0.8324, 0.6055], ["C", 0.9986, 0.3344, 0.6042], ["Si", 0.1663, 0.6673, 0.5623], ["Si", 0.3336, 1.0, 0.563], ["Si", 0.167, 0.1667, 0.5625], ["Si", 0.3319, 0.5001, 0.562], ["Si", 0.5003, 0.8329, 0.5626], ["Si", 0.5002, 0.3348, 0.5621], ["Si", 0.6668, 0.667, 0.5618], ["Si", 0.8344, 0.0011, 0.5622], ["Si", 0.6654, 0.166, 0.5624], ["Si", 0.8334, 0.4999, 0.562], ["Si", 0.9988, 0.8331, 0.5626], ["Si", 0.9998, 0.3336, 0.5618], ["C", 0.1667, 0.5, 0.5479], ["C", 0.3333, 0.8333, 0.5479], ["C", 0.1667, 1.0, 0.5479], ["C", 0.3333, 0.3333, 0.5479], ["C", 0.5, 0.6667, 0.5479], ["C", 0.5, 0.1667, 0.5479], ["C", 0.6667, 0.5, 0.5479], ["C", 0.8333, 0.8333, 0.5479], ["C", 0.6667, 1.0, 0.5479], ["C", 0.8333, 0.3333, 0.5479], ["C", 0.0, 0.6667, 0.5479], ["C", 0.0, 0.1667, 0.5479], ["Si", 0.1667, 0.5, 0.5052], ["Si", 0.3333, 0.8333, 0.5052], ["Si", 0.1667, 1.0, 0.5052], ["Si", 0.3333, 0.3333, 0.5052], ["Si", 0.5, 0.6667, 0.5052], ["Si", 0.5, 0.1667, 0.5052], ["Si", 0.6667, 0.5, 0.5052], ["Si", 0.8333, 0.8333, 0.5052], ["Si", 0.6667, 1.0, 0.5052], ["Si", 0.8333, 0.3333, 0.5052], ["Si", 0.0, 0.6667, 0.5052], ["Si", 0.0, 0.1667, 0.5052], ["C", 0.1667, 0.6667, 0.4909], ["C", 0.3333, 0.0, 0.4909], ["C", 0.1667, 0.1667, 0.4909], ["C", 0.3333, 0.5, 0.4909], ["C", 0.5, 0.8333, 0.4909], ["C", 0.5, 0.3333, 0.4909], ["C", 0.6667, 0.6667, 0.4909], ["C", 0.8333, 0.0, 0.4909], ["C", 0.6667, 0.1667, 0.4909], ["C", 0.8333, 0.5, 0.4909], ["C", 0.0, 0.8333, 0.4909], ["C", 0.0, 0.3333, 0.4909], ["Si", 0.1667, 0.6667, 0.4483], ["Si", 0.3333, 0.0, 0.4483], ["Si", 0.1667, 0.1667, 0.4483], ["Si", 0.3333, 0.5, 0.4483], ["Si", 0.5, 0.8333, 0.4483], ["Si", 0.5, 0.3333, 0.4483], ["Si", 0.6667, 0.6667, 0.4483], ["Si", 0.8333, 0.0, 0.4483], ["Si", 0.6667, 0.1667, 0.4483], ["Si", 0.8333, 0.5, 0.4483], ["Si", 0.0, 0.8333, 0.4483], ["Si", 0.0, 0.3333, 0.4483], ["C", 1.0, 0.5, 0.4342], ["C", 0.1667, 0.8333, 0.4342], ["C", 0.0, 0.0, 0.4342], ["C", 0.1667, 0.3333, 0.4342], ["C", 0.3333, 0.6667, 0.4342], ["C", 0.3333, 0.1667, 0.4342], ["C", 0.5, 0.5, 0.4342], ["C", 0.6667, 0.8333, 0.4342], ["C", 0.5, 1.0, 0.4342], ["C", 0.6667, 0.3333, 0.4342], ["C", 0.8333, 0.6667, 0.4342], ["C", 0.8333, 0.1667, 0.4342], ["Si", 1.0, 0.5, 0.3914], ["Si", 0.1667, 0.8333, 0.3914], ["Si", 0.0, 0.0, 0.3914], ["Si", 0.1667, 0.3333, 0.3914], ["Si", 0.3333, 0.6667, 0.3914], ["Si", 0.3333, 0.1667, 0.3914], ["Si", 0.5, 0.5, 0.3914], ["Si", 0.6667, 0.8333, 0.3914], ["Si", 0.5, 1.0, 0.3914], ["Si", 0.6667, 0.3333, 0.3914], ["Si", 0.8333, 0.6667, 0.3914], ["Si", 0.8333, 0.1667, 0.3914], ["C", 0.1667, 0.6667, 0.3772], ["C", 0.3333, 0.0, 0.3772], ["C", 0.1667, 0.1667, 0.3772], ["C", 0.3333, 0.5, 0.3772], ["C", 0.5, 0.8333, 0.3772], ["C", 0.5, 0.3333, 0.3772], ["C", 0.6667, 0.6667, 0.3772], ["C", 0.8333, 0.0, 0.3772], ["C", 0.6667, 0.1667, 0.3772], ["C", 0.8333, 0.5, 0.3772], ["C", 0.0, 0.8333, 0.3772], ["C", 0.0, 0.3333, 0.3772], ["H", 0.1667, 0.6667, 0.353], ["H", 0.3333, 0.0, 0.353], ["H", 0.1667, 0.1667, 0.353], ["H", 0.3333, 0.5, 0.353], ["H", 0.5, 0.8333, 0.353], ["H", 0.5, 0.3333, 0.353], ["H", 0.6667, 0.6667, 0.353], ["H", 0.8333, 0.0, 0.353], ["H", 0.6667, 0.1667, 0.353], ["H", 0.8333, 0.5, 0.353], ["H", 0.0, 0.8333, 0.353], ["H", 0.0, 0.3333, 0.353], ["Si", 0.0037, 0.5032, 0.0002], ["Si", 0.1678, 0.8347, 0.0008], ["Si", 0.0045, 0.0041, 0.9988], ["Si", 0.1634, 0.3344, 0.9995], ["Si", 0.3381, 0.6642, 0.0026], ["Si", 0.3351, 0.1661, 0.0005], ["Si", 0.5008, 0.4988, 0.0003], ["Si", 0.6667, 0.8317, 0.9992], ["Si", 0.4978, 0.9973, 1.0], ["Si", 0.6664, 0.3352, 0.0015], ["Si", 0.8365, 0.6693, 0.0], ["Si", 0.8304, 0.1682, 0.9988], ["C", 0.1708, 0.6686, 0.0144], ["C", 0.3331, 0.9996, 0.0148], ["C", 0.1681, 0.1692, 0.0137], ["C", 0.3334, 0.4962, 0.0148], ["C", 0.503, 0.8336, 0.0145], ["C", 0.4996, 0.3339, 0.0149], ["C", 0.6679, 0.6666, 0.0139], ["C", 0.8338, 0.0002, 0.0121], ["C", 0.6645, 0.166, 0.0142], ["C", 0.836, 0.5025, 0.0141], ["C", 0.0012, 0.8359, 0.0141], ["C", 0.9984, 0.3339, 0.0142], ["Si", 0.1673, 0.667, 0.0571], ["Si", 0.3333, 0.0, 0.0571], ["Si", 0.1667, 0.1671, 0.0565], ["Si", 0.3331, 0.4986, 0.0572], ["Si", 0.501, 0.8338, 0.0571], ["Si", 0.4996, 0.3334, 0.0572], ["Si", 0.6669, 0.6668, 0.0568], ["Si", 0.8334, 1.0, 0.056], ["Si", 0.6663, 0.1665, 0.0567], ["Si", 0.834, 0.5005, 0.0569], ["Si", 0.0001, 0.8341, 0.0568], ["Si", 0.9995, 0.3333, 0.0567], ["C", 0.1667, 0.5, 0.071], ["C", 0.3333, 0.8333, 0.071], ["C", 0.1667, 1.0, 0.071], ["C", 0.3333, 0.3333, 0.071], ["C", 0.5, 0.6667, 0.071], ["C", 0.5, 0.1667, 0.071], ["C", 0.6667, 0.5, 0.071], ["C", 0.8333, 0.8333, 0.071], ["C", 0.6667, 1.0, 0.071], ["C", 0.8333, 0.3333, 0.071], ["C", 0.0, 0.6667, 0.071], ["C", 0.0, 0.1667, 0.071], ["Si", 0.1667, 0.5, 0.1137], ["Si", 0.3333, 0.8333, 0.1137], ["Si", 0.1667, 1.0, 0.1137], ["Si", 0.3333, 0.3333, 0.1137], ["Si", 0.5, 0.6667, 0.1137], ["Si", 0.5, 0.1667, 0.1137], ["Si", 0.6667, 0.5, 0.1137], ["Si", 0.8333, 0.8333, 0.1137], ["Si", 0.6667, 1.0, 0.1137], ["Si", 0.8333, 0.3333, 0.1137], ["Si", 0.0, 0.6667, 0.1137], ["Si", 0.0, 0.1667, 0.1137], ["C", 0.1667, 0.6667, 0.128], ["C", 0.3333, 0.0, 0.128], ["C", 0.1667, 0.1667, 0.128], ["C", 0.3333, 0.5, 0.128], ["C", 0.5, 0.8333, 0.128], ["C", 0.5, 0.3333, 0.128], ["C", 0.6667, 0.6667, 0.128], ["C", 0.8333, 0.0, 0.128], ["C", 0.6667, 0.1667, 0.128], ["C", 0.8333, 0.5, 0.128], ["C", 0.0, 0.8333, 0.128], ["C", 0.0, 0.3333, 0.128], ["Si", 0.1667, 0.6667, 0.1706], ["Si", 0.3333, 0.0, 0.1706], ["Si", 0.1667, 0.1667, 0.1706], ["Si", 0.3333, 0.5, 0.1706], ["Si", 0.5, 0.8333, 0.1706], ["Si", 0.5, 0.3333, 0.1706], ["Si", 0.6667, 0.6667, 0.1706], ["Si", 0.8333, 0.0, 0.1706], ["Si", 0.6667, 0.1667, 0.1706], ["Si", 0.8333, 0.5, 0.1706], ["Si", 0.0, 0.8333, 0.1706], ["Si", 0.0, 0.3333, 0.1706], ["C", 1.0, 0.5, 0.1847], ["C", 0.1667, 0.8333, 0.1847], ["C", 0.0, 0.0, 0.1847], ["C", 0.1667, 0.3333, 0.1847], ["C", 0.3333, 0.6667, 0.1847], ["C", 0.3333, 0.1667, 0.1847], ["C", 0.5, 0.5, 0.1847], ["C", 0.6667, 0.8333, 0.1847], ["C", 0.5, 1.0, 0.1847], ["C", 0.6667, 0.3333, 0.1847], ["C", 0.8333, 0.6667, 0.1847], ["C", 0.8333, 0.1667, 0.1847], ["Si", 1.0, 0.5, 0.2274], ["Si", 0.1667, 0.8333, 0.2274], ["Si", 0.0, 0.0, 0.2274], ["Si", 0.1667, 0.3333, 0.2274], ["Si", 0.3333, 0.6667, 0.2274], ["Si", 0.3333, 0.1667, 0.2274], ["Si", 0.5, 0.5, 0.2274], ["Si", 0.6667, 0.8333, 0.2274], ["Si", 0.5, 1.0, 0.2274], ["Si", 0.6667, 0.3333, 0.2274], ["Si", 0.8333, 0.6667, 0.2274], ["Si", 0.8333, 0.1667, 0.2274], ["C", 0.1667, 0.6667, 0.2417], ["C", 0.3333, 0.0, 0.2417], ["C", 0.1667, 0.1667, 0.2417], ["C", 0.3333, 0.5, 0.2417], ["C", 0.5, 0.8333, 0.2417], ["C", 0.5, 0.3333, 0.2417], ["C", 0.6667, 0.6667, 0.2417], ["C", 0.8333, 0.0, 0.2417], ["C", 0.6667, 0.1667, 0.2417], ["C", 0.8333, 0.5, 0.2417], ["C", 0.0, 0.8333, 0.2417], ["C", 0.0, 0.3333, 0.2417], ["H", 0.1667, 0.6667, 0.2659], ["H", 0.3333, 0.0, 0.2659], ["H", 0.1667, 0.1667, 0.2659], ["H", 0.3333, 0.5, 0.2659], ["H", 0.5, 0.8333, 0.2659], ["H", 0.5, 0.3333, 0.2659], ["H", 0.6667, 0.6667, 0.2659], ["H", 0.8333, 0.0, 0.2659], ["H", 0.6667, 0.1667, 0.2659], ["H", 0.8333, 0.5, 0.2659], ["H", 0.0, 0.8333, 0.2659], ["H", 0.0, 0.3333, 0.2659], ["O", 0.2073, 0.1215, 0.7726], ["Tm", 0.0979, 0.9192, 0.7478], ["Tm", 0.9561, 0.3417, 0.9323], ["O", 0.2287, 0.6744, 0.8523], ["Tm", 0.1968, 0.1691, 0.685], ["Ti", 0.653, 0.5024, 0.8011], ["O", 0.8418, 0.6756, 0.9626], ["Tm", 0.6911, 0.8005, 0.7496], ["O", 0.1608, 0.8283, 0.9637], ["O", 0.341, 0.7001, 0.7185], ["O", 0.1944, 0.8323, 0.9007], ["Tm", 0.5853, 0.4693, 0.6853], ["O", 0.5686, 0.5842, 0.9051], ["O", 0.5482, 0.7733, 0.8456], ["O", 0.798, 0.4786, 0.7848], ["O", 0.8325, 0.1879, 0.6558], ["O", 0.1467, 0.5809, 0.8012], ["O", 0.7476, 0.3437, 0.9121], ["O", 0.5125, 0.8296, 0.7844], ["O", 0.6599, 0.339, 0.6558], ["Tm", 0.4265, 0.8906, 0.7489], ["O", 0.3425, 0.1652, 0.9636], ["O", 0.6226, 0.6399, 0.786], ["Tm", 0.0144, 0.6482, 0.8737], ["O", 0.9887, 0.7052, 0.7177], ["O", 0.5034, 0.1065, 0.7616], ["O", 0.3213, 0.6747, 0.6566], ["Tm", 0.704, 0.5125, 0.9314], ["O", 0.0341, 0.7588, 0.8316], ["Ti", 0.5046, 0.6643, 0.9394], ["O", 0.0676, 0.2467, 0.7108], ["O", 0.352, 0.6515, 0.9656], ["Ti", 0.1861, 0.7662, 0.814], ["O", 0.3994, 0.2475, 0.9066], ["O", 0.5082, 0.509, 0.9625], ["O", 0.0086, 0.4943, 0.6562], ["O", 0.0647, 0.4831, 0.7107], ["O", 0.6315, 0.3435, 0.7187], ["Tm", 0.9318, 0.3823, 0.806], ["Tm", 0.4128, 0.2333, 0.7444], ["Tm", 0.6317, 0.1736, 0.6846], ["O", 0.4156, 0.7232, 0.9116], ["O", 0.3714, 0.367, 0.7119], ["Tm", 0.2024, 0.2034, 0.9339], ["O", 0.4812, 0.3314, 0.7942], ["O", 0.0382, 0.2649, 0.8297], ["O", 0.0236, 0.013, 0.9616], ["O", 0.5175, 0.0529, 0.892], ["O", 0.8249, 0.1768, 0.9625], ["O", 0.0721, 0.2713, 0.8986], ["Tm", 0.5215, 0.772, 0.683], ["O", 0.1438, 0.83, 0.6567], ["O", 0.8194, 0.9876, 0.7779], ["Tm", 0.0182, 0.849, 0.9321], ["O", 0.0876, 0.5357, 0.9048], ["Tm", 0.4227, 0.8363, 0.8717], ["Tm", 0.0327, 0.1113, 0.8649], ["O", 0.9169, 0.4276, 0.8547], ["Tm", 0.8725, 0.1226, 0.7382], ["Tm", 0.8789, 0.8099, 0.6859], ["O", 0.6296, 0.9415, 0.7226], ["Tm", 0.3069, 0.051, 0.876], ["Tm", 0.1535, 0.686, 0.6872], ["Tm", 0.3869, 0.6245, 0.807], ["Tm", 0.2471, 0.4631, 0.7293], ["O", 0.919, 0.3128, 0.7625], ["O", 0.8011, 0.6338, 0.6559], ["Tm", 0.4887, 0.1317, 0.8083], ["O", 0.4866, 0.5361, 0.654], ["O", 0.5096, 0.9814, 0.6584], ["Tm", 0.7112, 0.7279, 0.8687], ["O", 0.8327, 0.9414, 0.8529], ["O", 0.6566, 0.344, 0.965], ["O", 0.6475, 0.8085, 0.9613], ["O", 0.8258, 0.2567, 0.7076], ["O", 0.3293, 0.4612, 0.842], ["O", 0.7046, 0.8455, 0.6553], ["O", 0.6508, 0.6787, 0.7079], ["Tm", 0.1359, 0.4454, 0.8638], ["O", 0.2959, 0.4541, 0.7747], ["Tm", 0.4507, 0.3871, 0.8666], ["Tm", 0.2206, 0.6986, 0.9358], ["O", 0.4859, 0.9879, 0.9636], ["Tm", 0.7017, 0.2462, 0.8682], ["Tm", 0.8619, 0.4478, 0.7353], ["O", 0.8634, 0.6898, 0.8993], ["Tm", 0.7044, 0.9603, 0.8163], ["O", 0.2591, 0.0488, 0.7169], ["O", 0.1526, 0.3356, 0.9624], ["O", 0.2247, 0.8462, 0.7753], ["O", 0.1443, 0.3245, 0.6563], ["O", 0.9123, 0.9284, 0.7283], ["O", 0.5232, 0.2473, 0.8514], ["Ti", 0.9918, 0.3306, 0.681], ["O", 0.0202, 0.518, 0.9633], ["O", 0.3614, 0.1949, 0.6561], ["O", 0.0107, 0.0044, 0.6578], ["O", 0.2434, 0.1733, 0.8472], ["Tm", 0.2264, 0.2728, 0.8045], ["O", 0.1069, 0.0277, 0.901], ["Tm", 0.5262, 0.1606, 0.9355], ["O", 0.6958, 0.1546, 0.8232], ["O", 0.349, 0.9423, 0.8353], ["O", 0.6576, 0.5426, 0.8428]]}, "structure_after_r2scan": {"lattice_angstrom": [[9.228, 5.328, 0.0], [-9.228, 5.328, 0.0], [0.0, 0.0, 44.28]], "sites_fractional": [["Si", 0.0003, 0.4989, 0.6181], ["Si", 0.1598, 0.8332, 0.6202], ["Si", 0.0021, 0.0015, 0.6197], ["Si", 0.1634, 0.3319, 0.6182], ["Si", 0.3288, 0.6665, 0.6189], ["Si", 0.341, 0.1731, 0.6193], ["Si", 0.4959, 0.5088, 0.618], ["Si", 0.677, 0.8362, 0.6184], ["Si", 0.4983, 0.9924, 0.6206], ["Si", 0.6648, 0.3341, 0.6182], ["Si", 0.8252, 0.6574, 0.6186], ["Si", 0.832, 0.1689, 0.618], ["C", 0.1645, 0.6688, 0.6048], ["C", 0.3331, 0.9992, 0.6066], ["C", 0.1692, 0.1671, 0.6053], ["C", 0.3268, 0.4996, 0.6043], ["C", 0.5023, 0.8303, 0.6056], ["C", 0.5019, 0.3407, 0.6045], ["C", 0.6665, 0.6673, 0.6035], ["C", 0.8378, 0.0053, 0.6048], ["C", 0.6621, 0.1641, 0.6053], ["C", 0.8335, 0.4971, 0.6044], ["C", 0.9937, 0.8308, 0.6054], ["C", 0.9988, 0.3329, 0.6039], ["Si", 0.1662, 0.6671, 0.5622], ["Si", 0.3334, 0.9996, 0.563], ["Si", 0.1671, 0.1665, 0.5624], ["Si", 0.3319, 0.4997, 0.5619], ["Si", 0.5005, 0.8326, 0.5625], ["Si", 0.5004, 0.3349, 0.5621], ["Si", 0.6667, 0.6668, 0.5616], ["Si", 0.8344, 0.0009, 0.5621], ["Si", 0.6653, 0.1657, 0.5623], ["Si", 0.8335, 0.4996, 0.5619], ["Si", 0.9985, 0.8327, 0.5625], ["Si", 0.9999, 0.3332, 0.5617], ["C", 0.1667, 0.5, 0.5479], ["C", 0.3333, 0.8333, 0.5479], ["C", 0.1667, 1.0, 0.5479], ["C", 0.3333, 0.3333, 0.5479], ["C", 0.5, 0.6667, 0.5479], ["C", 0.5, 0.1667, 0.5479], ["C", 0.6667, 0.5, 0.5479], ["C", 0.8333, 0.8333, 0.5479], ["C", 0.6667, 1.0, 0.5479], ["C", 0.8333, 0.3333, 0.5479], ["C", 0.0, 0.6667, 0.5479], ["C", 0.0, 0.1667, 0.5479], ["Si", 0.1667, 0.5, 0.5052], ["Si", 0.3333, 0.8333, 0.5052], ["Si", 0.1667, 1.0, 0.5052], ["Si", 0.3333, 0.3333, 0.5052], ["Si", 0.5, 0.6667, 0.5052], ["Si", 0.5, 0.1667, 0.5052], ["Si", 0.6667, 0.5, 0.5052], ["Si", 0.8333, 0.8333, 0.5052], ["Si", 0.6667, 1.0, 0.5052], ["Si", 0.8333, 0.3333, 0.5052], ["Si", 0.0, 0.6667, 0.5052], ["Si", 0.0, 0.1667, 0.5052], ["C", 0.1667, 0.6667, 0.4909], ["C", 0.3333, 0.0, 0.4909], ["C", 0.1667, 0.1667, 0.4909], ["C", 0.3333, 0.5, 0.4909], ["C", 0.5, 0.8333, 0.4909], ["C", 0.5, 0.3333, 0.4909], ["C", 0.6667, 0.6667, 0.4909], ["C", 0.8333, 0.0, 0.4909], ["C", 0.6667, 0.1667, 0.4909], ["C", 0.8333, 0.5, 0.4909], ["C", 0.0, 0.8333, 0.4909], ["C", 0.0, 0.3333, 0.4909], ["Si", 0.1667, 0.6667, 0.4483], ["Si", 0.3333, 0.0, 0.4483], ["Si", 0.1667, 0.1667, 0.4483], ["Si", 0.3333, 0.5, 0.4483], ["Si", 0.5, 0.8333, 0.4483], ["Si", 0.5, 0.3333, 0.4483], ["Si", 0.6667, 0.6667, 0.4483], ["Si", 0.8333, 0.0, 0.4483], ["Si", 0.6667, 0.1667, 0.4483], ["Si", 0.8333, 0.5, 0.4483], ["Si", 0.0, 0.8333, 0.4483], ["Si", 0.0, 0.3333, 0.4483], ["C", 1.0, 0.5, 0.4342], ["C", 0.1667, 0.8333, 0.4342], ["C", 0.0, 0.0, 0.4342], ["C", 0.1667, 0.3333, 0.4342], ["C", 0.3333, 0.6667, 0.4342], ["C", 0.3333, 0.1667, 0.4342], ["C", 0.5, 0.5, 0.4342], ["C", 0.6667, 0.8333, 0.4342], ["C", 0.5, 1.0, 0.4342], ["C", 0.6667, 0.3333, 0.4342], ["C", 0.8333, 0.6667, 0.4342], ["C", 0.8333, 0.1667, 0.4342], ["Si", 1.0, 0.5, 0.3914], ["Si", 0.1667, 0.8333, 0.3914], ["Si", 0.0, 0.0, 0.3914], ["Si", 0.1667, 0.3333, 0.3914], ["Si", 0.3333, 0.6667, 0.3914], ["Si", 0.3333, 0.1667, 0.3914], ["Si", 0.5, 0.5, 0.3914], ["Si", 0.6667, 0.8333, 0.3914], ["Si", 0.5, 1.0, 0.3914], ["Si", 0.6667, 0.3333, 0.3914], ["Si", 0.8333, 0.6667, 0.3914], ["Si", 0.8333, 0.1667, 0.3914], ["C", 0.1667, 0.6667, 0.3772], ["C", 0.3333, 0.0, 0.3772], ["C", 0.1667, 0.1667, 0.3772], ["C", 0.3333, 0.5, 0.3772], ["C", 0.5, 0.8333, 0.3772], ["C", 0.5, 0.3333, 0.3772], ["C", 0.6667, 0.6667, 0.3772], ["C", 0.8333, 0.0, 0.3772], ["C", 0.6667, 0.1667, 0.3772], ["C", 0.8333, 0.5, 0.3772], ["C", 0.0, 0.8333, 0.3772], ["C", 0.0, 0.3333, 0.3772], ["H", 0.1667, 0.6667, 0.353], ["H", 0.3333, 0.0, 0.353], ["H", 0.1667, 0.1667, 0.353], ["H", 0.3333, 0.5, 0.353], ["H", 0.5, 0.8333, 0.353], ["H", 0.5, 0.3333, 0.353], ["H", 0.6667, 0.6667, 0.353], ["H", 0.8333, 0.0, 0.353], ["H", 0.6667, 0.1667, 0.353], ["H", 0.8333, 0.5, 0.353], ["H", 0.0, 0.8333, 0.353], ["H", 0.0, 0.3333, 0.353], ["Si", 0.0034, 0.5018, 0.0001], ["Si", 0.1677, 0.8331, 0.0008], ["Si", 0.0043, 0.0026, 0.9986], ["Si", 0.1629, 0.3328, 0.9994], ["Si", 0.3382, 0.6628, 0.0029], ["Si", 0.3362, 0.1643, 0.0006], ["Si", 0.5003, 0.4969, 0.0005], ["Si", 0.6663, 0.8302, 0.9992], ["Si", 0.4967, 0.9944, 0.0], ["Si", 0.6663, 0.3337, 0.0016], ["Si", 0.8356, 0.6675, 0.9999], ["Si", 0.8284, 0.1657, 0.9984], ["C", 0.1706, 0.6671, 0.0143], ["C", 0.3328, 0.9977, 0.0149], ["C", 0.1685, 0.1679, 0.0134], ["C", 0.3328, 0.4945, 0.0148], ["C", 0.5029, 0.832, 0.0147], ["C", 0.4998, 0.3326, 0.015], ["C", 0.6675, 0.6653, 0.0138], ["C", 0.8338, 0.9991, 0.0119], ["C", 0.6637, 0.1643, 0.0141], ["C", 0.8359, 0.5013, 0.014], ["C", 0.0008, 0.8344, 0.0138], ["C", 0.9974, 0.332, 0.0138], ["Si", 0.1674, 0.6667, 0.0571], ["Si", 0.3332, 0.9996, 0.057], ["Si", 0.1669, 0.1669, 0.0564], ["Si", 0.3329, 0.4981, 0.0572], ["Si", 0.501, 0.8335, 0.0571], ["Si", 0.4995, 0.3332, 0.0572], ["Si", 0.6668, 0.6665, 0.0567], ["Si", 0.8333, 0.9996, 0.0559], ["Si", 0.6661, 0.1661, 0.0566], ["Si", 0.834, 0.5002, 0.0568], ["Si", 0.0, 0.8338, 0.0566], ["Si", 0.9992, 0.3328, 0.0565], ["C", 0.1667, 0.5, 0.071], ["C", 0.3333, 0.8333, 0.071], ["C", 0.1667, 1.0, 0.071], ["C", 0.3333, 0.3333, 0.071], ["C", 0.5, 0.6667, 0.071], ["C", 0.5, 0.1667, 0.071], ["C", 0.6667, 0.5, 0.071], ["C", 0.8333, 0.8333, 0.071], ["C", 0.6667, 1.0, 0.071], ["C", 0.8333, 0.3333, 0.071], ["C", 0.0, 0.6667, 0.071], ["C", 0.0, 0.1667, 0.071], ["Si", 0.1667, 0.5, 0.1137], ["Si", 0.3333, 0.8333, 0.1137], ["Si", 0.1667, 1.0, 0.1137], ["Si", 0.3333, 0.3333, 0.1137], ["Si", 0.5, 0.6667, 0.1137], ["Si", 0.5, 0.1667, 0.1137], ["Si", 0.6667, 0.5, 0.1137], ["Si", 0.8333, 0.8333, 0.1137], ["Si", 0.6667, 1.0, 0.1137], ["Si", 0.8333, 0.3333, 0.1137], ["Si", 0.0, 0.6667, 0.1137], ["Si", 0.0, 0.1667, 0.1137], ["C", 0.1667, 0.6667, 0.128], ["C", 0.3333, 0.0, 0.128], ["C", 0.1667, 0.1667, 0.128], ["C", 0.3333, 0.5, 0.128], ["C", 0.5, 0.8333, 0.128], ["C", 0.5, 0.3333, 0.128], ["C", 0.6667, 0.6667, 0.128], ["C", 0.8333, 0.0, 0.128], ["C", 0.6667, 0.1667, 0.128], ["C", 0.8333, 0.5, 0.128], ["C", 0.0, 0.8333, 0.128], ["C", 0.0, 0.3333, 0.128], ["Si", 0.1667, 0.6667, 0.1706], ["Si", 0.3333, 0.0, 0.1706], ["Si", 0.1667, 0.1667, 0.1706], ["Si", 0.3333, 0.5, 0.1706], ["Si", 0.5, 0.8333, 0.1706], ["Si", 0.5, 0.3333, 0.1706], ["Si", 0.6667, 0.6667, 0.1706], ["Si", 0.8333, 0.0, 0.1706], ["Si", 0.6667, 0.1667, 0.1706], ["Si", 0.8333, 0.5, 0.1706], ["Si", 0.0, 0.8333, 0.1706], ["Si", 0.0, 0.3333, 0.1706], ["C", 1.0, 0.5, 0.1847], ["C", 0.1667, 0.8333, 0.1847], ["C", 0.0, 0.0, 0.1847], ["C", 0.1667, 0.3333, 0.1847], ["C", 0.3333, 0.6667, 0.1847], ["C", 0.3333, 0.1667, 0.1847], ["C", 0.5, 0.5, 0.1847], ["C", 0.6667, 0.8333, 0.1847], ["C", 0.5, 1.0, 0.1847], ["C", 0.6667, 0.3333, 0.1847], ["C", 0.8333, 0.6667, 0.1847], ["C", 0.8333, 0.1667, 0.1847], ["Si", 1.0, 0.5, 0.2274], ["Si", 0.1667, 0.8333, 0.2274], ["Si", 0.0, 0.0, 0.2274], ["Si", 0.1667, 0.3333, 0.2274], ["Si", 0.3333, 0.6667, 0.2274], ["Si", 0.3333, 0.1667, 0.2274], ["Si", 0.5, 0.5, 0.2274], ["Si", 0.6667, 0.8333, 0.2274], ["Si", 0.5, 1.0, 0.2274], ["Si", 0.6667, 0.3333, 0.2274], ["Si", 0.8333, 0.6667, 0.2274], ["Si", 0.8333, 0.1667, 0.2274], ["C", 0.1667, 0.6667, 0.2417], ["C", 0.3333, 0.0, 0.2417], ["C", 0.1667, 0.1667, 0.2417], ["C", 0.3333, 0.5, 0.2417], ["C", 0.5, 0.8333, 0.2417], ["C", 0.5, 0.3333, 0.2417], ["C", 0.6667, 0.6667, 0.2417], ["C", 0.8333, 0.0, 0.2417], ["C", 0.6667, 0.1667, 0.2417], ["C", 0.8333, 0.5, 0.2417], ["C", 0.0, 0.8333, 0.2417], ["C", 0.0, 0.3333, 0.2417], ["H", 0.1667, 0.6667, 0.2659], ["H", 0.3333, 0.0, 0.2659], ["H", 0.1667, 0.1667, 0.2659], ["H", 0.3333, 0.5, 0.2659], ["H", 0.5, 0.8333, 0.2659], ["H", 0.5, 0.3333, 0.2659], ["H", 0.6667, 0.6667, 0.2659], ["H", 0.8333, 0.0, 0.2659], ["H", 0.6667, 0.1667, 0.2659], ["H", 0.8333, 0.5, 0.2659], ["H", 0.0, 0.8333, 0.2659], ["H", 0.0, 0.3333, 0.2659], ["O", 0.2177, 0.1122, 0.7734], ["Tm", 0.1032, 0.9108, 0.7477], ["Tm", 0.961, 0.3376, 0.9331], ["O", 0.2301, 0.6662, 0.8521], ["Tm", 0.1972, 0.1631, 0.685], ["Ti", 0.6618, 0.4934, 0.8013], ["O", 0.8404, 0.6728, 0.9625], ["Tm", 0.6966, 0.7923, 0.7491], ["O", 0.1616, 0.8258, 0.9636], ["O", 0.342, 0.6904, 0.7183], ["O", 0.194, 0.8241, 0.9004], ["Tm", 0.5861, 0.4625, 0.6845], ["O", 0.5683, 0.5782, 0.905], ["O", 0.5491, 0.7646, 0.8449], ["O", 0.8037, 0.4636, 0.7845], ["O", 0.8322, 0.1856, 0.6554], ["O", 0.1525, 0.5707, 0.8016], ["O", 0.7495, 0.3398, 0.9115], ["O", 0.522, 0.8164, 0.783], ["O", 0.6597, 0.3338, 0.6554], ["Tm", 0.4333, 0.8817, 0.7486], ["O", 0.3463, 0.1625, 0.9637], ["O", 0.6419, 0.6338, 0.785], ["Tm", 0.0124, 0.6388, 0.8736], ["O", 0.9916, 0.6961, 0.7181], ["O", 0.5084, 0.099, 0.7613], ["O", 0.322, 0.6731, 0.656], ["Tm", 0.7029, 0.508, 0.9316], ["O", 0.0322, 0.7463, 0.8307], ["Ti", 0.5045, 0.6605, 0.9402], ["O", 0.0687, 0.2395, 0.7098], ["O", 0.3536, 0.6498, 0.9659], ["Ti", 0.1881, 0.7566, 0.8146], ["O", 0.4042, 0.2416, 0.9067], ["O", 0.5056, 0.5037, 0.9624], ["O", 0.009, 0.4905, 0.6556], ["O", 0.0672, 0.4784, 0.7095], ["O", 0.6359, 0.3398, 0.7183], ["Tm", 0.9342, 0.3687, 0.8053], ["Tm", 0.4195, 0.2302, 0.7443], ["Tm", 0.6367, 0.1683, 0.6838], ["O", 0.4124, 0.712, 0.9115], ["O", 0.3706, 0.3607, 0.7121], ["Tm", 0.2062, 0.2004, 0.9346], ["O", 0.488, 0.3264, 0.7941], ["O", 0.0406, 0.2545, 0.8298], ["O", 0.0246, 0.0113, 0.9613], ["O", 0.521, 0.0451, 0.8921], ["O", 0.8192, 0.1717, 0.9621], ["O", 0.0753, 0.2657, 0.899], ["Tm", 0.5219, 0.758, 0.6821], ["O", 0.1375, 0.8242, 0.6567], ["O", 0.8262, 0.9831, 0.7773], ["Tm", 0.0172, 0.8437, 0.9326], ["O", 0.0881, 0.5298, 0.9046], ["Tm", 0.4239, 0.8271, 0.872], ["Tm", 0.0359, 0.1031, 0.8655], ["O", 0.9208, 0.4189, 0.8539], ["Tm", 0.8764, 0.1162, 0.7371], ["Tm", 0.8823, 0.8068, 0.6843], ["O", 0.633, 0.9325, 0.722], ["Tm", 0.3097, 0.0428, 0.8768], ["Tm", 0.1569, 0.6807, 0.6863], ["Tm", 0.3866, 0.6154, 0.8076], ["Tm", 0.2397, 0.4512, 0.7306], ["O", 0.9515, 0.3178, 0.761], ["O", 0.7989, 0.6283, 0.6552], ["Tm", 0.4851, 0.1211, 0.8081], ["O", 0.4891, 0.5381, 0.6541], ["O", 0.5088, 0.978, 0.6578], ["Tm", 0.7113, 0.7195, 0.8687], ["O", 0.8323, 0.936, 0.8538], ["O", 0.6586, 0.3419, 0.9649], ["O", 0.6487, 0.8075, 0.9611], ["O", 0.8288, 0.2526, 0.7081], ["O", 0.3313, 0.4513, 0.8421], ["O", 0.7076, 0.8431, 0.655], ["O", 0.6574, 0.674, 0.707], ["Tm", 0.1367, 0.4377, 0.8641], ["O", 0.3064, 0.4462, 0.7752], ["Tm", 0.455, 0.3789, 0.8668], ["Tm", 0.2206, 0.6938, 0.9362], ["O", 0.4841, 0.9813, 0.9636], ["Tm", 0.7041, 0.2357, 0.8682], ["Tm", 0.8696, 0.445, 0.7348], ["O", 0.8639, 0.6847, 0.8993], ["Tm", 0.7085, 0.9523, 0.8157], ["O", 0.2632, 0.0428, 0.7169], ["O", 0.1512, 0.3327, 0.9621], ["O", 0.2321, 0.8382, 0.7759], ["O", 0.1453, 0.3207, 0.6558], ["O", 0.9205, 0.9258, 0.7273], ["O", 0.5268, 0.2385, 0.8512], ["Ti", 0.9939, 0.3264, 0.6799], ["O", 0.021, 0.5159, 0.9631], ["O", 0.3618, 0.1967, 0.6557], ["O", 0.0121, 0.0034, 0.6572], ["O", 0.2467, 0.1629, 0.8471], ["Tm", 0.2284, 0.263, 0.8047], ["O", 0.1124, 0.0237, 0.9016], ["Tm", 0.5321, 0.1569, 0.9362], ["O", 0.6972, 0.1457, 0.8221], ["O", 0.3495, 0.9321, 0.8357], ["O", 0.6635, 0.5344, 0.8429]]}, "definitions": "The barrier for holes is the channel's valence edge less the insulator's, and that for electrons is the insulator's conduction edge less the channel's. By our own rule, the glass's valence edge passes over one filled level for every 20 anions, which in oxides usually puts it 0.2 to 0.7 eV under the highest, and with nitrogen can put it further. Its conduction edge passes over up to as many empty levels that are spread over fewer than ten atoms.", "run_times": ["r²SCAN and HSE06 on the channel's crystal in our DFT code (8 atoms): 8 s on 16 vCPUs (Intel Xeon).", "melt, quench and vibrations of the glass with PET-MAD, 6 runs (102 atoms): 2,441 to 3,265 s each on 4 vCPUs (AMD EPYC).", "r²SCAN relaxation of the glass in our DFT code, 6 runs (102 atoms): 135 to 993 s each on 16 vCPUs (AMD EPYC, Intel Xeon).", "levels of the glass in our DFT code, once with HSE06 and twice with dielectric-dependent PBE0, 6 runs (102 atoms): 240 to 572 s each on 16 vCPUs (AMD EPYC, Intel Xeon).", "melt and quench of the insulator on the channel with PET-MAD, 10 runs (272 atoms): 594 to 1,373 s each on 16 vCPUs (AMD EPYC, Intel Xeon).", "r²SCAN relaxation of the stack in our DFT code, 10 runs (368 atoms): 253 to 580 s each on 16 vCPUs (Intel Xeon)."]}